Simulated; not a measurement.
{"formula": "Ba3Sc2O5S", "space_group": "P4/mmm", "property": "spin–orbit splittings at the band edges", "method": {"name": "r²SCAN with spin–orbit coupling", "program": "dft", "known_error": "In our tests on 11 semiconductors with no atom heavier than tellurium, r²SCAN's split-off energies were typically 5% under the measured ones (in Carrier and Wei, arXiv:cond-mat/0403409), while its gaps are usually too narrow, and its spin splittings have had only one test against measurement (Sakano et al., arXiv:1205.3005)."}, "notes": ["The bands, and so the gap, were made self-consistent with spin–orbit coupling, with no atom moved.", "The crystal has an inversion, which with time reversal keeps every level twofold, so no band's spins are split.", "The remaining notes are on the crystal's structure and ground state.", "The gap in r²SCAN is typically 20 to 30% too narrow, by our tests."], "structure": {"cell": {"a": 4.145, "c": 11.433}, "sites": [["Ba", "1a", 0, 0, 0], ["Ba", "2g", 0, 0, 0.3479], ["Sc", "2h", 0.5, 0.5, 0.1733], ["O", "1c", 0.5, 0.5, 0], ["O", "4i", 0, 0.5, 0.1979], ["S", "1d", 0.5, 0.5, 0.5]], "relaxed_in": "r²SCAN", "starting_structure": "a calculated one, made by putting other elements into a structure from the Materials Project or the Crystallography Open Database and relaxing it with the learned potential PET-OMat"}, "values": {"r²SCAN_gap_without_the_coupling_eV": 3.18, "r²SCAN_gap_with_the_coupling_eV": 3.13, "valence_top_at": "Γ", "conduction_bottom_at": "M", "valence_spin_splitting_meV": 0, "valence_spin_splitting_coefficient_α_eV_Å": 0, "conduction_spin_splitting_meV": 0, "conduction_spin_splitting_coefficient_α_eV_Å": 0}, "ground_state": {"method": "r²SCAN", "program": "dft", "energy_above_hull_meV_per_atom": 0, "magnetic_order": "none"}, "notes_on_the_results": {"notes": ["Without the coupling, neither edge is a threefold level that lies clear of the other bands, so no split-off energy is given."]}, "run_times": {"this_property": ["r²SCAN+SOC single point with band energies (11 atoms, 50 k-points, with a search for the band edges over many further k-points): 7 s on 16 vCPUs (AMD EPYC)."]}}